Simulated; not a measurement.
{"material": "amorphous SiO₂/largely crystalline HfO₂ with an oxide layer of 75% Nd and 25% Sr", "family": "dipole layers between amorphous silica and largely crystalline hafnia", "design": {"dopant": "Nd", "codopant": "Sr", "share": 25}, "added_cations_1e14_per_cm2": {"Nd": 5.44, "Sr": 1.81}, "method": "Learned potentials made this structure. NEP89 quenched the two films, and PET-MAD relaxed them, and then, with every mass set to 25 u, melted the middle of the stack at 5000 K, held it at 3200 K for 4.5 ps, cooled it to 1400 K in 9 ps and then to 100 K, and relaxed it. r²SCAN in our DFT code at 500 eV (PAW, Γ point, dipole correction) then relaxed it for up to 12 steps, towards 0.12 eV/Å. Atoms tagged 0 stayed where the potentials put them, and those tagged 2 moved as one body. The undoped stacks' and crystalline oxides' values were calculated beforehand in our DFT code, with the same PAW files. A threshold shift is the vacuum step of a blank, which is the same stack with a layer of HfO₂, less this stack's. The learned potential is poor for open 4f shells, so it melted La in place of Nd, and only the DFT relaxation tells the two apart. There Nd is trivalent, with its 4f electrons held in the core, so their levels are left out of the gap.", "check_against_measurements": "This method missed its check: for six elements, differences between mean shifts were 0.32 V off, where 0.25 was allowed and predicting no change gives 0.44. That supports a large change's direction, and not its size. The other quantities are unchecked. No measured shift was compared for Nd. Measured with Sr alone, in other stacks: the most negative of five caps of unknown dose (Kirsch et al., Applied Physics Letters, 2008), whose shifts were 0.25 to 0.6 V in size (Sivasubramani et al., VLSI Symposium 2007).", "limits": "There is no silicon channel, gate metal or fixed charge, and the layer was put at the interface by hand. The potentials have no explicit long-range electrostatics. PET-MAD's energies favour large dipoles more than r²SCAN's do, so it probably exaggerates differences between layers. The slab's free faces can set its gap. The melt's height is fixed by an assumed volume for each oxide, which the added thickness mostly repeats.", "note": "This is one small glass. Its step scatters from glass to glass by 0.6 to 1.2 V, depending on the layer, so only the mean of many is a prediction. A state's shares are as our DFT code divides it among the atoms, and another division would give other shares.", "caution": "Some of these results are doubtful; see the notes after them.", "zero_of_the_shifts": "The blank only adds HfO₂ to HfO₂, which should shift nothing, yet its vacuum step lies 0.26 ± 0.05 V from that of the stack with no layer, for an unknown cause. So the zero of these shifts is unsure by about that much, and those from the blank were mostly more negative than the measured ones.", "threshold_shift_of_all_cells_V": {"mean": -0.916, "standard_error": 0.079, "cells": 127, "mean_from_the_stack_with_no_layer": -0.652}, "r2SCAN": {"vacuum_step_hafnia_less_silica_eV": -1.428, "slab_gap_eV": 4.205, "highest_filled_state_shares": {"O": 0.94, "Si": 0.0, "Hf": 0.01, "Nd": 0.03, "Sr": 0.02}, "lowest_empty_state_shares": {"O": 0.4, "Si": 0.0, "Hf": 0.6, "Nd": 0.0, "Sr": 0.0}, "threshold_shift_V": -0.252, "largest_force_left_eV_per_angstrom": 0.328, "dopants": {"Nd": {"effective_coordination_number": 5.03, "oxygen_bond_angstrom": 2.368, "share_of_its_oxygens_on_Si": 0.71, "share_of_its_oxygens_on_Hf": 0.33}, "Sr": {"effective_coordination_number": 4.81, "oxygen_bond_angstrom": 2.453, "share_of_its_oxygens_on_Si": 0.9, "share_of_its_oxygens_on_Hf": 0.1}}, "Si_O_Si_bridges": 37, "oxygens_on_one_Si": 22, "O_O_bonds": 0}, "structure_from_the_learned_potentials": {"cell_angstrom": [10.5, 10.5, 29.0], "elements": "O O Si O O Si O Si Si O O O Si O O O O O O O O O O Si O O O O O Si Si O Si Si O O O O Si O O O O Si Si O Si Si Si O O Si Si O Si O O O Si O O O Si O Si O O Si O O O Si O O Hf O O O Hf O Hf O O O O O O Hf O O Hf O O O O O Hf O Hf O Hf O Hf O Hf Hf O Hf Hf Hf O Hf O O Hf O O Hf O Hf O Hf O O O O O O O O Hf Hf O Hf O O O O Hf O Hf O O O Nd O Nd O O Nd O O O Sr O O Nd Nd O Sr O O Nd", "tags": "1011100100000111101111000110011001011110001000101000001011010010000110101212212112111221121111211222112222122221212121221122122111121112222112121111111111111111111", "positions_angstrom": [[6.384, 7.061, 10.805], [4.267, 9.809, 8.61], [3.314, 9.326, 16.508], [8.586, 1.579, 14.074], [0.126, 10.413, 9.959], [1.011, 0.326, 6.563], [6.202, 9.382, 6.69], [10.42, 5.735, 15.827], [4.406, 6.244, 7.032], [1.91, 1.123, 5.461], [3.037, 5.492, 7.422], [6.726, 3.792, 5.002], [10.164, 8.204, 6.45], [1.09, 6.575, 9.888], [0.516, 2.371, 14.512], [6.752, 0.34, 16.209], [9.676, 4.264, 10.234], [7.624, 4.59, 7.42], [2.807, 0.429, 10.371], [9.673, 5.977, 14.372], [4.62, 8.944, 11.226], [0.599, 2.431, 11.316], [8.337, 10.475, 7.68], [10.288, 6.881, 8.992], [7.386, 8.302, 8.729], [1.668, 3.834, 9.118], [7.979, 9.172, 11.23], [5.408, 3.419, 7.284], [9.9, 5.67, 7.986], [1.989, 6.405, 11.256], [4.967, 7.326, 11.604], [10.489, 1.35, 7.268], [3.357, 1.663, 5.988], [0.78, 3.805, 10.499], [8.288, 2.269, 6.348], [1.55, 4.82, 11.564], [7.102, 8.086, 16.159], [2.304, 8.711, 9.803], [7.693, 7.911, 10.274], [9.252, 4.658, 5.498], [2.946, 2.609, 7.269], [0.332, 9.541, 5.837], [3.625, 6.518, 10.999], [2.288, 4.052, 7.597], [7.985, 3.82, 6.03], [8.599, 2.178, 8.984], [8.312, 3.358, 10.092], [4.647, 9.438, 7.069], [1.556, 10.134, 9.4], [0.233, 6.815, 5.815], [1.908, 10.267, 7.787], [6.268, 4.406, 8.273], [8.918, 1.454, 7.587], [4.84, 5.424, 5.666], [6.981, 9.465, 16.94], [10.433, 8.205, 8.064], [1.625, 7.26, 12.604], [6.837, 4.004, 9.725], [7.622, 9.087, 7.344], [9.071, 7.042, 10.086], [4.16, 0.255, 6.216], [5.475, 5.844, 8.24], [9.983, 1.103, 14.75], [4.175, 7.852, 6.822], [10.364, 5.351, 6.453], [8.543, 8.26, 6.291], [1.026, 4.237, 6.596], [3.69, 9.531, 10.077], [5.095, 7.063, 13.154], [4.233, 2.712, 5.072], [8.087, 2.694, 11.537], [5.255, 3.833, 5.687], [0.515, 2.485, 18.241], [6.71, 0.689, 23.938], [7.079, 2.414, 19.83], [6.713, 4.188, 23.948], [1.459, 0.686, 23.938], [3.619, 2.442, 14.46], [2.754, 9.429, 23.569], [8.198, 7.746, 19.98], [7.074, 5.954, 19.892], [9.48, 2.436, 22.179], [5.634, 0.637, 20.276], [2.913, 0.658, 19.973], [3.938, 0.337, 16.513], [9.152, 7.688, 23.99], [6.758, 5.935, 21.986], [4.437, 4.209, 18.552], [5.662, 4.198, 20.255], [6.755, 9.438, 21.981], [1.83, 5.896, 19.912], [8.286, 9.484, 18.011], [0.374, 7.698, 20.31], [5.638, 7.711, 20.301], [6.759, 2.445, 21.984], [7.133, 4.092, 14.708], [9.627, 4.163, 18.604], [1.507, 5.932, 21.986], [2.757, 2.432, 23.572], [6.711, 7.69, 23.939], [7.074, 9.461, 19.922], [8.168, 4.191, 20.082], [8.006, 9.435, 23.564], [4.227, 9.431, 22.179], [0.093, 0.686, 22.464], [8.007, 2.434, 23.568], [3.226, 5.914, 18.339], [8.007, 5.935, 23.571], [2.756, 5.93, 23.574], [0.092, 7.685, 22.465], [3.9, 7.682, 23.996], [4.363, 0.77, 18.559], [3.905, 4.181, 23.998], [8.369, 5.927, 18.249], [5.341, 7.683, 22.468], [2.898, 7.707, 20.095], [4.229, 5.933, 22.185], [9.681, 0.756, 18.356], [1.458, 7.682, 23.941], [0.096, 4.186, 22.469], [0.418, 5.889, 18.508], [1.68, 9.429, 19.875], [9.151, 0.683, 23.989], [9.478, 9.436, 22.173], [8.204, 0.644, 19.955], [3.899, 0.677, 23.992], [1.509, 2.442, 21.985], [5.798, 9.422, 18.242], [0.378, 4.102, 20.322], [0.379, 0.728, 20.231], [4.349, 7.582, 18.639], [5.346, 4.185, 22.472], [5.762, 6.003, 18.327], [1.768, 2.442, 19.862], [3.189, 2.482, 18.215], [4.232, 2.435, 22.185], [1.505, 9.433, 21.982], [9.155, 4.184, 23.992], [5.341, 0.683, 22.466], [2.922, 4.147, 20.074], [9.732, 7.621, 18.529], [1.462, 4.185, 23.946], [4.693, 4.234, 16.514], [9.479, 5.935, 22.182], [2.196, 3.126, 16.023], [0.033, 10.464, 13.642], [0.309, 8.238, 14.258], [8.454, 2.464, 18.254], [2.214, 8.974, 15.389], [5.774, 2.306, 15.422], [5.7, 2.36, 18.309], [3.034, 9.324, 18.189], [0.303, 9.411, 18.397], [2.223, 1.443, 12.722], [4.282, 7.994, 16.557], [9.971, 0.619, 16.29], [7.034, 5.83, 16.187], [9.014, 3.805, 13.494], [1.489, 5.407, 15.566], [3.455, 6.613, 14.692], [10.168, 7.251, 16.471], [9.66, 4.47, 16.504], [9.152, 0.548, 11.549]]}, "structure_after_r2SCAN": {"cell_angstrom": [10.5, 10.5, 29.0], "elements": "O O Si O O Si O Si Si O O O Si O O O O O O O O O O Si O O O O O Si Si O Si Si O O O O Si O O O O Si Si O Si Si Si O O Si Si O Si O O O Si O O O Si O Si O O Si O O O Si O O Hf O O O Hf O Hf O O O O O O Hf O O Hf O O O O O Hf O Hf O Hf O Hf O Hf Hf O Hf Hf Hf O Hf O O Hf O O Hf O Hf O Hf O O O O O O O O Hf Hf O Hf O O O O Hf O Hf O O O Nd O Nd O O Nd O O O Sr O O Nd Nd O Sr O O Nd", "tags": "1011100100000111101111000110011001011110001000101000001011010010000110101212212112111221121111211222112222122221212121221122122111121112222112121111111111111111111", "positions_angstrom": [[6.455, 6.944, 10.736], [4.267, 9.809, 8.61], [3.386, 9.165, 15.845], [8.58, 1.462, 13.72], [0.159, 10.262, 9.963], [1.011, 0.326, 6.563], [6.202, 9.382, 6.69], [10.42, 5.652, 15.251], [4.406, 6.244, 7.032], [1.91, 1.123, 5.461], [3.037, 5.492, 7.422], [6.726, 3.792, 5.002], [10.164, 8.204, 6.45], [1.131, 6.482, 9.774], [0.514, 2.248, 14.185], [6.798, 0.366, 15.739], [9.644, 4.282, 10.234], [7.624, 4.59, 7.42], [2.818, 0.256, 10.363], [9.706, 5.953, 13.799], [4.636, 8.755, 11.203], [0.524, 2.369, 11.191], [8.337, 10.475, 7.68], [10.288, 6.881, 8.992], [7.386, 8.302, 8.729], [1.654, 3.806, 9.093], [7.954, 9.123, 11.239], [5.408, 3.419, 7.284], [9.9, 5.67, 7.986], [2.01, 6.312, 11.136], [5.069, 7.156, 11.571], [10.489, 1.35, 7.268], [3.357, 1.663, 5.988], [0.743, 3.769, 10.449], [8.288, 2.269, 6.348], [1.545, 4.759, 11.507], [7.278, 8.159, 15.351], [2.357, 8.565, 9.69], [7.716, 7.886, 10.263], [9.252, 4.658, 5.498], [2.946, 2.609, 7.269], [0.332, 9.541, 5.837], [3.68, 6.347, 11.06], [2.288, 4.052, 7.597], [7.985, 3.82, 6.03], [8.599, 2.178, 8.984], [8.286, 3.376, 10.064], [4.647, 9.438, 7.069], [1.577, 10.002, 9.377], [0.233, 6.815, 5.815], [1.908, 10.267, 7.787], [6.268, 4.406, 8.273], [8.918, 1.454, 7.587], [4.84, 5.424, 5.666], [7.057, 9.422, 16.285], [10.433, 8.205, 8.064], [1.607, 7.268, 12.372], [6.811, 4.008, 9.72], [7.622, 9.087, 7.344], [9.117, 7.049, 10.11], [4.16, 0.255, 6.216], [5.475, 5.844, 8.24], [9.99, 0.98, 14.33], [4.175, 7.852, 6.822], [10.364, 5.351, 6.453], [8.543, 8.26, 6.291], [1.026, 4.237, 6.596], [3.719, 9.383, 10.053], [5.346, 6.817, 13.111], [4.233, 2.712, 5.072], [8.024, 2.669, 11.462], [5.255, 3.833, 5.687], [0.561, 2.353, 17.553], [6.783, 0.55, 23.252], [7.123, 2.29, 19.136], [6.786, 4.049, 23.261], [1.532, 0.548, 23.252], [3.657, 2.34, 13.995], [2.827, 9.29, 22.883], [8.246, 7.606, 19.367], [7.121, 5.834, 19.169], [9.553, 2.298, 21.492], [5.687, 0.514, 19.56], [2.97, 0.516, 19.251], [4.033, 0.155, 15.851], [9.224, 7.55, 23.304], [6.831, 5.796, 21.3], [4.46, 4.115, 17.908], [5.712, 4.08, 19.576], [6.828, 9.3, 21.294], [1.844, 5.773, 19.229], [8.325, 9.338, 17.405], [0.435, 7.522, 19.641], [5.687, 7.58, 19.629], [6.832, 2.306, 21.298], [7.093, 4.08, 14.298], [9.636, 4.035, 17.901], [1.58, 5.794, 21.3], [2.83, 2.294, 22.886], [6.784, 7.551, 23.253], [7.118, 9.314, 19.242], [8.204, 4.077, 19.381], [8.079, 9.296, 22.878], [4.3, 9.292, 21.492], [0.166, 0.548, 21.778], [8.08, 2.296, 22.882], [3.228, 5.815, 17.69], [8.08, 5.797, 22.885], [2.828, 5.792, 22.887], [0.165, 7.547, 21.779], [3.973, 7.544, 23.31], [4.432, 0.649, 17.853], [3.978, 4.042, 23.312], [8.361, 5.853, 17.519], [5.414, 7.544, 21.782], [2.952, 7.586, 19.466], [4.302, 5.794, 21.499], [9.727, 0.603, 17.782], [1.531, 7.544, 23.255], [0.168, 4.047, 21.782], [0.424, 5.733, 17.835], [1.753, 9.286, 19.202], [9.224, 0.544, 23.303], [9.551, 9.298, 21.486], [8.245, 0.51, 19.33], [3.972, 0.539, 23.305], [1.582, 2.304, 21.299], [5.854, 9.234, 17.556], [0.424, 3.956, 19.634], [0.445, 0.613, 19.581], [4.378, 7.465, 18.006], [5.419, 4.046, 21.786], [5.762, 5.898, 17.636], [1.814, 2.311, 19.173], [3.238, 2.358, 17.535], [4.304, 2.296, 21.498], [1.578, 9.295, 21.296], [9.228, 4.045, 23.306], [5.414, 0.544, 21.78], [2.965, 4.019, 19.396], [9.74, 7.482, 17.896], [1.535, 4.046, 23.26], [4.597, 4.237, 15.861], [9.552, 5.797, 21.496], [2.221, 3.091, 15.507], [0.022, 10.416, 13.152], [0.147, 8.236, 13.826], [8.505, 2.308, 17.611], [2.222, 8.852, 14.79], [5.764, 2.298, 14.92], [5.73, 2.299, 17.603], [3.079, 9.144, 17.509], [0.336, 9.264, 17.804], [2.201, 1.236, 12.499], [4.357, 7.817, 15.878], [10.009, 0.296, 15.767], [6.5, 6.012, 15.303], [9.057, 3.728, 13.298], [1.47, 5.233, 15.04], [3.219, 6.508, 14.137], [10.27, 7.177, 15.885], [9.686, 4.326, 15.829], [9.074, 0.567, 11.353]]}, "notes_on_the_results": {"known_limit": "Where our DFT code holds a lanthanide's 4f shell in the core, it uses pslibrary's PAW files with an added f projector. That projector was set by agreement with VASP, so a repeat in VASP isn't wholly independent. "}, "run_times": ["melt and quench of 2 cells with the learned potential PET-MAD, 64 runs (163 atoms): 2,033 to 6,012 s each on 4 vCPUs (AMD EPYC, Intel Xeon).", "r²SCAN relaxation in our DFT code, 127 runs (163 atoms): 137 to 803 s each on 16 vCPUs (AMD EPYC, Intel Xeon).", "HSE06 single point in our DFT code, 4 runs (163 atoms): 498 to 912 s each on 16 vCPUs (AMD EPYC, Intel Xeon)."]}